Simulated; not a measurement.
{"formula": "Co3RhIr12", "space_group": "P4/mmm", "property": "Bader charges", "method": {"name": "r²SCAN, with Bader's analysis of the density", "program": "our DFT code", "known_error": "In our tests on over 100 crystals, our DFT code's and VASP's mean charges of an element differed by 0.01 e in the median, and by about 0.3 e at most, in perchlorates, where our DFT code's match a calculation with all the electrons."}, "notes": ["Sites are numbered by element in the order of the structure's list, and are given only where an element's atoms differ by 0.05 e or more.", "A Bader charge is not an oxidation state: in a salt it's usually smaller, and in an alloy it also counts how the atoms share the space.", "Our own script averages the atoms' charges, and gives any maximum of the density on a bond between two like atoms of a non-metal or metalloid to those atoms.", "Electrons between the atoms, as in an electride, count as an atom's unless the density has a maximum there.", "The values leave out spin–orbit coupling.", "The remaining notes are on the crystal's structure and ground state.", "r²SCAN puts the magnetic metals Cr, Fe and Co too low in energy beside many of their compounds, so one that has been made can seem unstable, most of all where that element is among its competing phases.", "r²SCAN can give a metal moments that are too large, or that the real one lacks, and can choose the wrong order."], "structure": {"cell": {"a": 3.796, "c": 15.182}, "sites": [["Co", "1a", 0, 0, 0], ["Co", "2g", 0, 0, 0.2485], ["Rh", "1b", 0, 0, 0.5], ["Ir", "1c", 0.5, 0.5, 0], ["Ir", "1d", 0.5, 0.5, 0.5], ["Ir", "2h", 0.5, 0.5, 0.2486], ["Ir", "4i", 0, 0.5, 0.1243], ["Ir", "4i", 0, 0.5, 0.373]], "relaxed_in": "r²SCAN", "starting_structure": "a calculated one from the Alexandria database"}, "values": {"mean_charges_e": {"Co": 0.63, "Rh": 0.18, "Ir": -0.17}, "charges_of_unlike_sites_e": {"Ir1": -0.21, "Ir2": -0.08, "Ir3": -0.2, "Ir4": -0.21, "Ir5": -0.13}, "mean_basin_volumes_Å3": {"Co": 9.3, "Rh": 12.5, "Ir": 14.9}}, "ground_state": {"method": "r²SCAN", "program": "our DFT code", "energy_above_hull_meV_per_atom": 36, "magnetic_order": "antiferromagnetic"}, "run_times": {"this_property": ["Our DFT code, r²SCAN single point with Bader charges (32 atoms, 360 k-points, spin-polarised): 11 min on 16 vCPUs (Intel Xeon)."]}}